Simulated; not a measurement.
{"formula": "Ca2CrH6", "space_group": "Fm-3m", "property": "Bader charges", "method": {"name": "r²SCAN, with Bader's analysis of the density", "program": "our DFT code", "known_error": "In our tests on over 100 crystals, our DFT code's and VASP's mean charges of an element differed by 0.01 e in the median, and by about 0.3 e at most, in perchlorates, where our DFT code's match a calculation with all the electrons."}, "notes": ["A Bader charge is not an oxidation state: in a salt it's usually smaller, and in an alloy it also counts how the atoms share the space.", "Our own script averages the atoms' charges, and gives any maximum of the density on a bond between two like atoms of a non-metal or metalloid to those atoms.", "Electrons between the atoms, as in an electride, count as an atom's unless the density has a maximum there.", "The remaining notes are on the crystal's structure and ground state.", "r²SCAN can give a metal moments that are too large, or that the real one lacks, and can choose the wrong order.", "r²SCAN puts the magnetic metals Cr, Fe and Co too low in energy beside many of their compounds, so this crystal's energy above the hull may be too high."], "caution": "The crystal's structure or ground state is in some doubt; see the notes after the results.", "values": {"mean_charges_e": {"Ca": 1.48, "Cr": 0.86, "H": -0.64}, "mean_basin_volumes_Å3": {"Ca": 13.3, "Cr": 11.2, "H": 9.2}}, "structure": {"cell": {"a": 7.189}, "sites": [["Ca", "8c", 0.25, 0.25, 0.25], ["Cr", "4a", 0, 0, 0], ["H", "24e", 0.2383, 0, 0]], "relaxed_in": "r²SCAN", "starting_structure": "a calculated one, made by putting other elements into a structure from the Materials Project or the Crystallography Open Database and relaxing it with the learned potential PET-OMat"}, "ground_state": {"method": "r²SCAN", "program": "our DFT code", "energy_above_hull_meV_per_atom": 8, "magnetic_order": "ferromagnetic"}, "notes_on_the_results": {"notes": ["The remaining notes are on the crystal's structure and ground state.", "A distortion to a lower symmetry strains the crystal by up to 2.0% and shifts atoms by up to 0.04 Å, which is averaged out in the structure that is given."]}, "run_times": {"this_property": ["Our DFT code, r²SCAN single point with Bader charges (18 atoms, 490 k-points, spin-polarised): 15 s on 16 vCPUs (AMD EPYC)."]}}